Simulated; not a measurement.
{"formula": "C17H16ClN3O2", "space_group": "P-1", "property": "refractive index and optical absorption", "method": {"name": "r²SCAN+rVV10 by independent particles, moved to HSE06's gap, without excitons, local fields, phonons or spin–orbit coupling", "program": "dft", "known_error": "In our tests on three crystals of molecules or rare-gas atoms the refractive index was 6 to 9% too high, partly because their relaxed cells are denser than the measured ones."}, "notes": ["Local fields, which are strong in a molecule or a molecular ion, would lower the index most along its bonds, and can halve the birefringence, though they hardly changed a carbonate's.", "The onsets rest on HSE06's gap, which is too narrow in such crystals, and leave out excitons, which lower a real edge and so take back much of that error, or reverse it. In our two tests, that gap lay 0.3 and 0.4 eV above the measured edge of absorption.", "Coordinates of k are in the reciprocal axes of the conventional cell.", "The remaining notes are on the crystal's structure and ground state.", "In a crystal of molecules, the gap in r²SCAN+rVV10 was typically 35 to 45% narrower than by G₀W₀ in our tests."], "structure": {"cell": {"a": 6.841, "b": 9.088, "c": 13.292, "alpha": 101.3, "beta": 103.24, "gamma": 106.39}, "sites": [["C", "2i", 0.1425, 0.2421, 0.4791], ["C", "2i", 0.1636, 0.2096, 0.5773], ["C", "2i", 0.1693, 0.7398, 0.8676], ["C", "2i", 0.1888, 0.8807, 0.8393], ["C", "2i", 0.2024, 0.4006, 0.4734], ["C", "2i", 0.2333, 0.0213, 0.9188], ["C", "2i", 0.2446, 0.3345, 0.6733], ["C", "2i", 0.2429, 0.5802, 0.3663], ["C", "2i", 0.2465, 0.8622, 0.0473], ["C", "2i", 0.2602, 0.0129, 0.0276], ["C", "2i", 0.2689, 0.3086, 0.7786], ["C", "2i", 0.2837, 0.5261, 0.5679], ["C", "2i", 0.2834, 0.8502, 0.1536], ["C", "2i", 0.3042, 0.4913, 0.666], ["C", "2i", 0.2974, 0.1438, 0.1151], ["C", "2i", 0.3242, 0.9821, 0.2363], ["C", "2i", 0.3256, 0.129, 0.218], ["H", "2i", 0.0829, 0.1466, 0.4047], ["H", "2i", 0.0884, 0.4061, 0.0334], ["H", "2i", 0.1203, 0.0874, 0.5815], ["H", "2i", 0.1259, 0.6299, 0.8046], ["H", "2i", 0.1452, 0.644, 0.3962], ["H", "2i", 0.1662, 0.8812, 0.7564], ["H", "2i", 0.2191, 0.5705, 0.2811], ["H", "2i", 0.2299, 0.5492, 0.0058], ["H", "2i", 0.2761, 0.2647, 0.9523], ["H", "2i", 0.2814, 0.7366, 0.1678], ["H", "2i", 0.3021, 0.2591, 0.1028], ["H", "2i", 0.3308, 0.4148, 0.8477], ["H", "2i", 0.3309, 0.6493, 0.5657], ["H", "2i", 0.3463, 0.2287, 0.2841], ["H", "2i", 0.3698, 0.5888, 0.7394], ["H", "2i", 0.4116, 0.6437, 0.4106], ["O", "2i", 0.1779, 0.4199, 0.3737], ["O", "2i", 0.2331, 0.454, 0.0308], ["N", "2i", 0.1983, 0.7259, 0.9673], ["N", "2i", 0.2232, 0.1675, 0.7918], ["N", "2i", 0.2511, 0.1619, 0.8952], ["Cl", "2i", 0.378, 0.9686, 0.3677]], "relaxed_in": "r²SCAN+rVV10", "starting_structure": "a measured one from the Crystallography Open Database"}, "values": {"refractive_index_at_long_wavelengths": 1.91, "electronic_permittivity": 3.76, "refractive_index_at_589_nm": 2.07, "refractive_index_at_589_nm_by_polarisation": {"at 10° from a": 1.54, "at 46° from b": 2.01, "at 33° from c": 2.66}, "birefringence_at_long_wavelengths": 0.772, "birefringence_at_589_nm": 1.116, "abbe_number": 4.9, "onset_of_direct_absorption_at_1_per_μm_eV": 2.86, "onset_above_band_gap_eV": 0.03, "onset_of_direct_absorption_at_10_per_μm_eV": 2.86, "direct_absorption_at_589_nm_per_μm": 0, "efficiency_of_an_ideal_solar_cell_0.5_μm_thick_by_direct_absorption_percent": 6.0}, "ground_state": {"method": "r²SCAN+rVV10", "program": "dft", "energy_above_hull_meV_per_atom": 251, "magnetic_order": "none"}, "notes_on_the_results": {"notes": ["Every transition is moved up by 0.64 eV, which makes the least direct gap 2.86 eV, as in HSE06. The band gap in HSE06 is 2.83 eV, and without phonons nothing is absorbed between the two.", "The transition across r²SCAN+rVV10's least direct gap, at a point near k = (0.42, −0.5, 0.13), is allowed: its Kane energy 2|p|²/m is 1.30 eV, as a mean over polarisations.", "Some polarisation reaches 1 per μm at 2.86 eV, and at 4.21 eV all of them do, a spread of 1.35 eV. The first polarisation lies at 38° from c and the last at 10° from a, 85° apart. In between, the strongest absorption falls back to 0.00 per μm, at 3.54 eV.", "Up to 10 eV, the mean ε₂, smoothed by 0.1 eV, has 9 peaks, of which the lowest in energy and the most prominent are 4.6 at 2.9 eV, 3.1 at 4.3 eV, 4.1 at 5.1 eV and 2.3 at 6.1 eV.", "The mean indices, the absorption, its onsets and the efficiency are from n and k averaged over the three principal polarisations, whose permittivities are the eigenvalues of the complex tensor. The electronic permittivity is the mean of those eigenvalues in the static limit, and so needn't be the mean index squared.", "Sunlight (AM1.5G) offers 2.9 mA/cm² above the band gap of 2.83 eV, of which a film 500 nm thick on a mirror, with no reflection at its front, absorbs 2.6. With only the radiative loss of a perfect absorber with that gap, a film's efficiency would be 6.0%.", "At photon energies where a polarisation has a negative ε₁ and an ε₂ under 0.05, it reflects light and hardly absorbs it, so its k counts as zero in the absorption, the onsets and the efficiency."]}, "run_times": {"this_property": ["HSE06 single point with band energies (78 atoms, 12 k-points, bands at 8 k-points): 56 s on 32 vCPUs (Intel Xeon).", "r²SCAN+rVV10 single point with independent-particle optics (78 atoms, 24 k-points, 301 bands, k·p interpolation between the k-points): 1.7 min on 16 vCPUs (Intel Xeon).", "r²SCAN+rVV10 single point with independent-particle optics (78 atoms, 24 k-points, 1 k-point for the optics, 100 empty bands): 49 s on 16 vCPUs (Intel Xeon).", "Together these used 70 vCPU-minutes."]}}